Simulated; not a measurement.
{"title": "Further dissociation, on bare Cu(111): first AlMe₃ monomer dissociates at its bond to Me; and in this step the fragment gives Me to the face", "sort": "further dissociation", "process": "Steps of this sort occur in chemical vapour and atomic layer deposition. These molecules and this surface are one of many combinations that were calculated for comparison, and need not be a working process.", "equation": "AlMe₂* → AlMe* + Me*", "notation": "A star marks what is bound to the surface. Me is methyl.", "surface": "bare Cu(111), carrying the product of AlMe₃ → AlMe₂* + Me*. Its Al atom is bonded to three Cu of the face's own", "molecules": ["AlMe₃, trimethylaluminium (TMA)"], "series": [{"series": "on several surfaces: first AlMe₃ monomer dissociates at its bond to Me; and in this step the fragment gives Me to the face", "what_changes": "the surface", "here": "bare Cu(111)"}, {"series": "on bare Cu(111): AlMe₃ monomer loses one Me after another, the first as it arrives from the gas", "what_changes": "the number of ligands already lost", "here": 1}], "method": {"slab": "The slab was cut from the bulk crystal, with 4 atomic layers. The lowest 2 are held at the bulk's places. The cell has r²SCAN+rVV10's own lattice constants. For this record DFT relaxed all but the 32 held atoms of the slab's 77 (AlCu₆₄C₃H₉), in a periodic cell of 10.07 by 10.07 Å at 120° (0.88 nm²) that is 22.5 Å high.", "dft": "Plane-wave PAW DFT in our DFT code, with a cutoff of 510 eV (around which the plane waves fade out), a 4×4 mesh of k-points shifted from Γ by 0.5 and 0.5 of a step, Gaussian smearing of 0.2 eV and a dipole correction. Structures were converged on r²SCAN+rVV10's own forces, to 0.03 eV/Å unless a doubt says otherwise, by our optimiser, in which a learned potential only chooses the next point. Each energy is then a single point with a search for lower electronic states, magnetic ones included. The values in rev-vdW-DF2 and RPBE are such single points on r²SCAN+rVV10's structures, and not those methods' own minima or saddles. RPBE has no dispersion term, so can put a state that dispersion binds, as it does a large adsorbed molecule, far too high.", "search": "Paths were searched with the potential PET-MAD (PET-MAD-S 1.6, learned from r²SCAN without spin), with D3(BJ) added. From 6 choices of reacting atoms it relaxed 208 poses with the bonds half made, tried to climb from 20 of them to saddles, and drove the bonds from 20 other starts, and found 37 paths, repeats included. The choices were of these sorts: towards a Cu atom bonded to one Al and nine Cu; towards a Cu atom bonded to one C and nine Cu; towards a Cu atom bonded to nine Cu. A second learned potential made 141 further searches for saddles. The path that is given began as the second potential's proposal. 8 of the lowest paths were then tried in DFT. The record gives one that runs downhill from the gas if there is one, and otherwise the lowest, preferring those without side reactions. Each saddle has a negative curvature in DFT, and was followed down on both sides. A lower path, or another reaction altogether, may exist.", "zero_point_terms": "They are harmonic, from the vibrations of 13 atoms at and around the reacting bonds, with all the others held. Each is for r²SCAN+rVV10's own states, and needn't suit a method whose value is between others.", "warnings": "The optimiser's points go through the program's interface for dynamics, which can warn of a trajectory's energy whenever the search jumps to an unrelated structure. A real change of electronic state at a given structure shows against its single point, and is then listed as a doubt."}, "known_errors": ["This sort of step hasn't been checked against measurements. Where 17 of our saddles' energies from the gas were set against experiments, mostly for small molecules on silicon and metals, r²SCAN+rVV10 was off by 0.38 eV on average (70% of their mean size), and too low in 16. On the same structures the error was 0.30 eV (55%) in rev-vdW-DF2, 0.28 eV (51%) in RPBE.", "In 97 random steps of this kind, searched with one potential, a second search with twice the tries found a path more than 0.1 eV lower, or one with no barrier, in 16, where barriers averaged 0.9 eV. Three slower ones hadn't ended, and neither search can find a mechanism that wasn't among its routes.", "On our structures, mostly of non-metals, VASP's single points repeated 133 of r²SCAN+rVV10's barriers to 0.008 eV on average (1% of their mean size), and 159 reaction energies to 0.012 eV (1%). A finer k-mesh moved such values by under 0.01 eV on average (under 1%), and by 0.17 eV at most.", "Energies are electronic ones, extrapolated to no smearing, with no zero-point, thermal or entropy terms and no spin–orbit coupling. They hold for this slab and coverage, and the slab's size wasn't varied for this case."], "reacting_bonds": {"site_and_mechanism": "towards a Cu atom bonded to nine Cu", "bonds_to_break": ["Al65–C70"], "pairs_that_the_search_drew_together": ["C70–Cu53"]}, "outcome": "One saddle was found on the path.", "values": [{"quantity": "barrier", "definition": "The energy of the saddle less that of the surface before the step.", "eV": {"r²SCAN+rVV10": 0.49, "rev-vdW-DF2": 0.59, "RPBE": 0.78}, "agreement": "The slab's 2 methods with dispersion span 0.10 eV, or 20% of r²SCAN+rVV10's value.", "zero_point_term_to_add_eV": {"r²SCAN+rVV10": 0.0}}, {"quantity": "reverse barrier", "definition": "The energy of the saddle less that of the path's end.", "eV": {"r²SCAN+rVV10": 0.32, "rev-vdW-DF2": 0.26, "RPBE": 0.29}, "agreement": "The slab's 2 methods with dispersion span 0.06 eV, or 19% of r²SCAN+rVV10's value.", "zero_point_term_to_add_eV": {"r²SCAN+rVV10": 0.01}}, {"quantity": "reaction energy", "definition": "The energy of the path's end less that of the surface before the step. It's negative where the step releases energy. The product is the minimum in which this path ends, and may not be the lowest.", "eV": {"r²SCAN+rVV10": 0.17, "rev-vdW-DF2": 0.32, "RPBE": 0.49}, "agreement": "The slab's 2 methods with dispersion agree on the sign, and span 0.15 eV, or 88% of r²SCAN+rVV10's value. RPBE, without dispersion, has the same sign as r²SCAN+rVV10.", "zero_point_term_to_add_eV": {"r²SCAN+rVV10": -0.01}}], "rate_constants": {"about": "log₁₀ of rates in s⁻¹ over one saddle at one site, by harmonic transition-state theory. Each takes its method's energies, and r²SCAN+rVV10's quantum vibrations of the atoms that the zero-point terms cover, with those under 50 cm⁻¹ raised to that. The spread is that of the methods with dispersion. It isn't the whole error, since tunnelling, other paths, anharmonic motion and the other atoms' entropy are left out. None is given where a barrier is too low for the theory, or from a molecule that the method binds by under 3kT. They haven't been checked against measurements, and aren't rates of growth or etching.", "tables": [{"of": "From the surface before the step over the saddle.", "rates": [{"celsius": 100, "log10_per_second": {"r²SCAN+rVV10": 5.2, "rev-vdW-DF2": 3.9, "RPBE": 1.3}, "spread_in_decades": 1.3}, {"celsius": 200, "log10_per_second": {"r²SCAN+rVV10": 6.6, "rev-vdW-DF2": 5.5, "RPBE": 3.5}, "spread_in_decades": 1.1}, {"celsius": 300, "log10_per_second": {"r²SCAN+rVV10": 7.5, "rev-vdW-DF2": 6.6, "RPBE": 5.0}, "spread_in_decades": 0.9}, {"celsius": 400, "log10_per_second": {"r²SCAN+rVV10": 8.1, "rev-vdW-DF2": 7.4, "RPBE": 6.0}, "spread_in_decades": 0.7}]}, {"of": "Backwards from the path's end over the saddle.", "rates": [{"celsius": 100, "log10_per_second": {"r²SCAN+rVV10": 7.8, "rev-vdW-DF2": 8.6, "RPBE": 8.3}, "spread_in_decades": 0.8}, {"celsius": 200, "log10_per_second": {"r²SCAN+rVV10": 8.8, "rev-vdW-DF2": 9.4, "RPBE": 9.1}, "spread_in_decades": 0.6}, {"celsius": 300, "log10_per_second": {"r²SCAN+rVV10": 9.4, "rev-vdW-DF2": 9.9, "RPBE": 9.7}, "spread_in_decades": 0.5}, {"celsius": 400, "log10_per_second": {"r²SCAN+rVV10": 9.8, "rev-vdW-DF2": 10.2, "RPBE": 10.1}, "spread_in_decades": 0.4}]}]}, "notes": ["A separate search over sites and conformers found no product of this equation alone that lies more than 0.05 eV below this path's."], "states": {"about": "All of these are r²SCAN+rVV10's, unless a key names another method. An atom's number is its place in the cell, and a bonded neighbour is any atom within about 1.3 times the sum of the covalent radii, which at a saddle can be a mere contact. Energies count from the surface before the step, with any arriving gas far away. An imaginary wavenumber is from DFT's curvature along a direction that the optimiser's model gave, so its size is a lower limit. A d band's centre is taken from 10 eV below the Fermi level to 5 eV above. The dipole is the whole cell's, and is positive where its positive end is on top.", "in_order": [{"state": "the surface before the step", "is": "a minimum", "energy_eV": 0.0, "lengths_Å": {"Al65–C70": 1.98, "C70–Cu53": 4.04}, "bonded_neighbours_Å": {"Cu53": "9 Cu at 2.47 to 2.54", "Al65": "C74 1.97, C70 1.98, Cu64 2.54, Cu63 2.55, Cu52 2.63", "C70": "H73 1.09, H72 1.10, H71 1.10, Al65 1.98"}, "bader_charges_e": {"Cu53": -0.03, "Al65": 2.08, "C70": -0.73}, "work_function_eV": 4.48, "d_band_centres_from_the_fermi_level_eV": {"Cu53": -2.64}, "dipole_e_Å": 0.23}, {"state": "the path's start", "is": "a minimum", "energy_eV": 0.01, "lengths_Å": {"Al65–C70": 1.98, "C70–Cu53": 3.14}, "other_bonds_since_the_reactants": "Cu49–Al65 and Cu53–Al65 formed, and Cu63–Al65 and Cu64–Al65 parted"}, {"state": "the saddle", "is": "a saddle", "energy_eV": 0.49, "lengths_Å": {"Al65–C70": 2.73, "C70–Cu53": 2.07}, "imaginary_wavenumber_per_cm": 135, "bonded_neighbours_Å": {"Cu53": "C70 2.07, Al65 2.44, 9 Cu at 2.48 to 2.66", "Al65": "C74 1.94, Cu49 2.35, Cu52 2.38, Cu53 2.44", "C70": "H72 1.09, H71 1.10, H73 1.11, Cu53 2.07"}, "bader_charges_e": {"Cu53": -0.07, "Al65": 1.91, "C70": -0.36}, "work_function_eV": 4.09, "dipole_e_Å": 0.42, "other_bonds_since_the_reactants": "Cu49–Al65 and Cu53–Al65 formed, and Cu63–Al65 and Cu64–Al65 parted"}, {"state": "the path's end", "is": "a minimum", "energy_eV": 0.17, "lengths_Å": {"Al65–C70": 4.55, "C70–Cu53": 2.25}, "bonded_neighbours_Å": {"Cu53": "C70 2.25, 9 Cu at 2.50 to 2.58", "Al65": "C74 1.95, Cu64 2.37, Cu49 2.40, Cu52 2.42", "C70": "H72 1.10, H71 1.10, H73 1.10, Cu57 2.17, Cu58 2.21, Cu53 2.25"}, "bader_charges_e": {"Cu53": 0.13, "Al65": 1.83, "C70": -0.41}, "work_function_eV": 4.03, "dipole_e_Å": 0.45, "other_bonds_since_the_reactants": "Cu49–Al65, Cu57–C70 and Cu58–C70 formed, and Cu63–Al65 parted"}]}, "structures": {"about": "Positions in Å of the reacting groups and the atoms that hold them, with the vacuum along +z. The slab is periodic in its plane, so two bonded atoms may be printed a cell apart. The minima and saddles are r²SCAN+rVV10's.", "the path's start": "Cu49 10.06 5.83 12.13; Cu52 11.32 3.64 12.14; Cu53 12.56 5.81 12.17; Cu57 15.10 5.85 12.10; Cu58 13.83 8.00 12.14; Cu64 8.81 3.64 12.14; Al65 11.13 5.02 14.27; C70 12.68 5.67 15.31; H71 12.95 4.91 16.05; H72 12.35 6.56 15.86; H73 13.58 5.95 14.76; C74 9.65 4.39 15.41", "the saddle": "Cu49 10.03 5.84 12.08; Cu52 11.31 3.59 12.10; Cu53 12.62 5.83 12.34; Cu57 15.09 5.85 12.14; Cu58 13.84 8.04 12.10; Cu64 8.82 3.65 12.18; Al65 11.06 4.99 14.02; C70 13.58 6.03 14.17; H71 13.32 5.28 14.92; H72 13.35 7.01 14.59; H73 14.69 5.97 14.15; C74 10.88 4.92 15.95", "the path's end": "Cu49 10.07 5.84 12.13; Cu52 11.33 3.63 12.14; Cu53 12.58 5.83 12.24; Cu57 15.09 5.87 12.17; Cu58 13.84 7.99 12.21; Cu64 8.77 3.62 12.10; Al65 9.96 4.34 14.01; C70 13.94 6.55 13.88; H71 13.08 6.03 14.33; H72 13.94 7.56 14.31; H73 14.84 6.05 14.29; C74 9.93 4.33 15.95"}, "run_times": ["search for the lowest product with the learned potential PET-MAD and D3(BJ), 2 runs (77 atoms): 236 to 671 s each on 16 vCPUs (AMD EPYC).", "first guesses at the step's saddles with the learned potential PET-MAD and D3(BJ), 2 runs (77 atoms): 189 to 454 s each on 16 vCPUs (AMD EPYC).", "relaxations with a learned potential, and not DFT, 2 runs (77 atoms): 16 to 41 s each on one shared H100.", "checks of the proposed structures with the learned potential PET-MAD and D3(BJ), 3 runs (77 atoms): 23 to 72 s each on 8 vCPUs (AMD EPYC).", "r²SCAN+rVV10 relaxation in our DFT code, with the learned potential PET-MAD choosing the steps, 10 runs (64 to 77 atoms): 60 to 500 s each on 16 vCPUs (AMD EPYC, Intel Xeon).", "r²SCAN+rVV10 single point in our DFT code, with a search for lower electronic states, 13 runs (64 to 77 atoms): 388 to 1,847 s each on 16 vCPUs (AMD EPYC, Intel Xeon).", "r²SCAN+rVV10 relaxation of a molecule in our DFT code, with the learned potential PET-MAD choosing the steps (13 atoms): 20 s on 8 vCPUs (AMD EPYC).", "r²SCAN+rVV10 single point of a molecule in our DFT code, with a search for lower electronic states (13 atoms): 33 s on 8 vCPUs (AMD EPYC).", "search for the step's paths with the learned potential PET-MAD and D3(BJ) (77 atoms): 2,041 s on 16 vCPUs (AMD EPYC).", "searches for saddles and their ends with a learned potential, and not DFT, 3 runs (77 atoms): 9 to 70 s each on one shared H100.", "turning groups about their bonds, with no energies: 2 s on 4 vCPUs (AMD EPYC).", "r²SCAN+rVV10 search for saddles and their ends in our DFT code, with the learned potential PET-MAD choosing the steps (77 atoms): 2,833 s on 16 vCPUs (AMD EPYC).", "rev-vdW-DF2 single point in our DFT code, with a search for lower electronic states (77 atoms): 327 s on 16 vCPUs (AMD EPYC).", "RPBE single point in our DFT code, with a search for lower electronic states (77 atoms): 561 s on 16 vCPUs (AMD EPYC).", "rev-vdW-DF2 single points on 2 structures in our DFT code, with a search for lower electronic states (77 atoms): 633 s on 16 vCPUs (AMD EPYC).", "RPBE single points on 2 structures in our DFT code, with a search for lower electronic states (77 atoms): 947 s on 16 vCPUs (Intel Xeon).", "r²SCAN+rVV10 force constants by finite differences in our DFT code, 3 runs (77 atoms): 2,149 to 6,993 s each on 16 vCPUs (AMD EPYC, Intel Xeon)."]}